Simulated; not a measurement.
{"formula": "Cu2CdSnSe3S", "space_group": "Cm", "property": "point defect", "of": {"defect": "interstitial H"}, "method": {"name": "HSE06 supercell at one k-point, with the atoms held where r²SCAN left them after a search in PBEsol, and corrected for its size", "program": "VASP 6.6.1, with our DFT code for the band gap and the permittivities, and pydefect 0.10.1 for the correction", "known_error": "Hydrogen's levels were 0.09 eV from measured ones on average in eight semiconductors; those tests had no host whose gap r²SCAN closes."}, "notes": ["A shallow level's depth isn't the hybrid's own, since the model takes its mass and permittivity from the study in r²SCAN.", "The values leave out spin–orbit coupling.", "The remaining notes are on the crystal's structure and ground state.", "r²SCAN puts Cu's and Ag's filled d levels too high, so such a compound's gap is typically 0.6 to 1.1 eV too narrow, and can close."], "caution": "Some of these results are doubtful; see the notes after them.", "values": {"host_band_gap_eV": 0.74, "stable_charges": [1, 0], "transition_levels": [{"charges": "+1/0", "above_valence_band_eV": 0.74, "below_conduction_band_eV": 0.0, "kind": "shallow donor"}]}, "structure": {"cell": {"a": 8.172, "b": 8.185, "c": 6.962, "beta": 125.59}, "sites": [["Cu", "4b", 0, 0.2357, 0], ["Cd", "2a", 0.4854, 0, 0.4789], ["Sn", "2a", 0.9977, 0, 0.4849], ["Se", "2a", 0.6104, 0, 0.2018], ["Se", "4b", 0.1355, 0.2452, 0.7686], ["S", "2a", 0.0995, 0, 0.2129]], "relaxed_in": "r²SCAN", "starting_structure": "a calculated one from the Open Quantum Materials Database"}, "ground_state": {"method": "r²SCAN", "program": "our DFT code", "energy_above_hull_meV_per_atom": 13, "magnetic_order": "none"}, "notes_on_the_results": {"notes": ["Charges from +1 to −1 were calculated, in a supercell of 48 atoms whose images lie 10.7 Å apart. There, at one mean-value k-point, away from Γ, VASP relaxed twelve defect structures with PBEsol, and then, with r²SCAN, the best at each charge that the defect held. A relaxation stops, often at its first step in the second functional, once it is predicted to gain under 4 meV more in the first or 8 meV in the second, and that gain is counted. One that runs out of steps may have up to 50 meV left. The size correction (after Kumagai and Oba) uses a static permittivity of 12.8 to 13.3 by axis, from our DFT code's perturbation theory with r²SCAN. That functional gives this crystal a direct gap of only 0.07 eV, so the permittivity is a rough one, from a coarse k-mesh that avoids the points of high symmetry.", "VASP then ran HSE06 on three of the defect's structures and on the perfect cell, with the atoms held. Those are the states that were stable in r²SCAN or might become so, and the hybrid hasn't tested any other charge. The valence-band top is the perfect cell's highest level, moved by r²SCAN's step from its k-point to the true top, and the gap of 0.7 eV is HSE06's by our DFT code.", "As the Fermi level rises through the gap, the defect's charge goes from +1 to 0. (+1/0) is shallow: no deeper state of its electron was found, and a hydrogen-like model with a calculated band mass of 0.087 free-electron masses binds it by under 0.01 eV. No negative state was found to be stable in the gap (though the crossing (+1/−1) lies only 0.27 eV inside the conduction band).", "Counting from the valence-band top, the study from r²SCAN's energies, in the same gap, has (+1/0) shallow, under 0.01 eV from the conduction-band bottom by a hydrogen-like model.", "At a charge of +1, it has 1 S at 1.36 Å, and one Cu atom has moved 0.8 Å away from it.", "Only its likeliest places were calculated, so a lower one may have been missed. With so narrow a gap in r²SCAN the bands are far from parabolic, so the band mass is rough, and so is a shallow level's depth. Only the nearest neighbours are listed, so longer bonds may be left out."]}, "run_times": {"this_property": ["Our DFT code, r²SCAN single point (8 atoms, 60 k-points): 20 s on 4 vCPUs (AMD EPYC).", "Our DFT code, HSE06 single point with band energies, 2 runs (8 atoms, 75 k-points): 94 s (bands at 2 k-points) and 2.4 min (bands at 5 k-points) on 16 vCPUs (AMD EPYC).", "Our DFT code, HSE06 single point (8 atoms, 75 k-points): 60 s on 16 vCPUs (AMD EPYC).", "Our DFT code, r²SCAN single point with band energies (8 atoms, 100 k-points, bands at 4 k-points): 28 s on 4 vCPUs (AMD EPYC).", "Our DFT code, r²SCAN DFPT permittivity and Born charges with their ground state (8 atoms, 45 k-points): 2.4 min on 16 vCPUs (AMD EPYC).", "Our DFT code, r²SCAN DFPT Γ-point phonons with their ground state (8 atoms, 45 k-points): 12 min on 16 vCPUs (AMD EPYC).", "pydefect, finite-size charge corrections, 14 runs: 2 to 3 s each on 4 vCPUs, summing to 30 s.", "Its runs, timed or not, include those on the perfect crystal, and the semilocal search for the defect's structures."]}}